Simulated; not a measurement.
{"step": "WOI4* → WOI3* + I*", "face": "tetragonal WSi₂(112)", "about": "Part of a network of reactions for the thermal atomic layer deposition of WSi2 on itself. The slab was cut from the crystal at rev-vdW-DF2's lattice (a = 3.226, c = 7.858 Å), and is 8.4 Å thick, with its lowest 57% of atoms held and Si outermost. In rev-vdW-DF2 it had the lowest surface energy of 19 endings of 9 low-index faces that aren't polar, each in its smallest cell, at chemical potentials midway between those of the film's equilibria with its two neighbouring solids. In rev-vdW-DF2's tests of this slab with Cl, CO and an adatom, a finer k-mesh than the energies' moved an energy of adsorption by up to 0.005 eV (0.3%), a wider cell (where the site was the same) by 0.04 eV (2.4%), and more held layers by 0.09 eV (5.5%), where the percentages are of those energies' mean size. Its outer atoms shift off their symmetric places, in patterns that lie within 0.02 eV a cell of one another. The film is taken to be this form of the crystal, though it may grow in another, or be amorphous.", "method": "Plane-wave PAW DFT in our DFT code. rev-vdW-DF2 made the structures and vibrations, from starts that learned potentials proposed, and r²SCAN+rVV10, optB88-vdW and RPBE are single points on those structures. optB88-vdW is close kin to rev-vdW-DF2, so their agreement shows little, and RPBE has no dispersion, so it binds large fragments too weakly. A star marks what is adsorbed. Each fragment is alone in its cell on a clean face, where a film that grows is crowded and rough. Energies are electronic, with no zero-point energy unless they say so. The slab is W24Si60, with its lowest 48 atoms held, in a cell of 1.24 nm² by 25 Å, with a dipole correction. Its k-mesh is 2×2 shifted for structures and 3×3 for energies, which are extrapolated from a Gaussian smearing of 0.2 eV. Each energy had a search for lower electronic states. rev-vdW-DF2's also tested for a magnet, and the other methods have spin only where it found one. Wavenumbers are with the slab held still, so by the reduced mass the stretch of a bond to one of its atoms is too low, by up to about half where that atom is much the lighter. Reactants and products are each at their lowest found, and apart, from runs that aren't among those timed here. Free molecules and solids were relaxed in rev-vdW-DF2 too, in cells and meshes of their own, and each method has one cutoff for them and the slab. Atoms count as bonded within 1.22 times the sum of their covalent radii plus 0.1 Å, and hollows of different stacking aren't told apart.", "search": "The learned potential PET-MAD began 18 scans and 40 guesses with the bonds half made, and refined the lowest, which it also tried at 24 other places. Another learned potential climbed from 32 copies of the lowest tops. DFT tried 3 of the lowest paths, and a lower one may exist. Moves between sites and conformers are taken to be faster than the step. One calculator jumped between all these structures, which is the likely cause of any warning on its trajectory's energy.", "known_errors": ["Against 15 barriers of small molecules on Ru, Rh, Ir and NiAl, derived from measurements (three are those of functionals that match molecular beams, one of them RPBE), the mean absolute error was 0.41 eV (46% of the mean size) in rev-vdW-DF2, 0.50 (55%) in r²SCAN+rVV10, 0.35 (39%) in optB88-vdW and 0.16 (18%) in RPBE. On average rev-vdW-DF2 put the 7 from the gas 0.56 eV (77%) too low, the 5 splittings on the surface 0.29 eV (31%) too low and the 3 recombinations 0.28 eV (22%) too high. In rev-vdW-DF2, 29 differences between them of over 0.2 eV (0.87 on average) were 58% off, and 86% had the right sign. So rev-vdW-DF2 missed our pass mark (0.2 eV and 25%, with differences under 50% off and 85% right in sign). RPBE met it. Trends between faces are barely tested. No measured case had a halogen, a precursor or a large ligand, or was on Mo or a silicide.", "In all 26 whole reactions that were checked against tabulated enthalpies (of metal halides, carbonyls and RuO₄), all four methods put the way from the gaseous precursor to the film too far uphill, by a mean 1.6 to 1.9 eV a molecule (47% to 57% of the mean size). Their spread doesn't show this error, and how it's shared among the steps is unknown.", "A random 162 steps were searched again on PET-MAD alone, about three times as hard and from another seed. In rev-vdW-DF2 its top was over 0.1 eV lower (about 14% of a typical barrier) in 24, and that much higher in 11. Only 10 of the lower ones were converged saddles that lead to the products, and those were at most 0.5 eV lower.", "As a test of the program alone, VASP made r²SCAN+rVV10 single points on the same structures for 1099 steps of smaller fragments without spin. Its barriers differed from our DFT code's by a mean 0.004 eV (0.6% of their mean size), and by at most 0.03."], "outcome": "The top is a saddle that was converged on DFT's forces, with a negative curvature along its mode. DFT relaxations from its two sides gave the structures before and after it. Those could stop at 0.05 eV/Å, so either may be a shelf and no true minimum.", "top_above_the_reactants_eV": {"rev-vdW-DF2": 0.16, "r²SCAN+rVV10": 0.17, "optB88-vdW": 0.14, "RPBE": 0.17, "range": "0.03 eV, 19% of their mean size (0.03 eV without RPBE)"}, "top_above_the_free_molecule_eV": {"rev-vdW-DF2": -3.51, "r²SCAN+rVV10": -3.94, "optB88-vdW": -3.49, "RPBE": -1.71, "range": "2.23 eV, 71% of their mean size (0.45 eV without RPBE)", "signs": "agree"}, "reaction_energy_eV": {"rev-vdW-DF2": -1.03, "r²SCAN+rVV10": -1.13, "optB88-vdW": -0.95, "RPBE": -0.82, "range": "0.31 eV, 32% of their mean size (0.18 eV without RPBE)", "signs": "agree"}, "rates": {"about": "By transition-state theory, at kT/h over the highest in free energy of the top and the two sides, with no tunnelling, diffusion or count of equivalent paths. Where two fragments meet, a constant is per site, and is to be multiplied by both coverages. The adsorbate's atoms vibrate harmonically on a rigid slab, with imaginary modes and those under 50 cm⁻¹ raised to that, which understates the entropy of what is loosely bound.", "°C": [200, 300, 400], "forward": {"rev-vdW-DF2_zero_point_change_to_the_top_eV": -0.01, "rev-vdW-DF2_prefactor_over_the_top_at_300_°C_per_s": "2.8e+12", "log10_rate_constant_per_s": {"rev-vdW-DF2": [10.8, 11.1, 11.3], "r²SCAN+rVV10": [10.6, 11.0, 11.2], "optB88-vdW": [11.0, 11.2, 11.4], "RPBE": [10.7, 11.0, 11.2], "range": [0.4, 0.2, 0.2], "range_without_RPBE": [0.4, 0.2, 0.2]}}, "backward": {"rev-vdW-DF2_zero_point_change_to_the_top_eV": -0.01, "rev-vdW-DF2_prefactor_over_the_top_at_300_°C_per_s": "1.7e+12", "log10_rate_constant_per_s": {"rev-vdW-DF2": [-0.3, 1.9, 3.4], "r²SCAN+rVV10": [-1.6, 0.8, 2.6], "optB88-vdW": [0.6, 2.6, 4.1], "RPBE": [1.7, 3.6, 4.9], "range": [3.3, 2.8, 2.3], "range_without_RPBE": [2.2, 1.8, 1.5]}}, "from_the_gas": {"about": "Of an ideal gas that is trapped at every collision, and then either leaves or takes this step, on 15 sites a nm².", "collisions_per_site_and_s_at_10_Pa": [3000.0, 2800.0, 2500.0], "log10_chance_per_collision": {"rev-vdW-DF2": [0.0, 0.0, 0.0], "r²SCAN+rVV10": [0.0, 0.0, 0.0], "optB88-vdW": [0.0, 0.0, 0.0], "RPBE": [0.0, 0.0, 0.0], "range": [0.0, 0.0, 0.0], "range_without_RPBE": [0.0, 0.0, 0.0]}}}, "in_rev-vdW-DF2": {"apart": {"WOI4*": "W to 2 Si and 1 W; I to 1 Si (×3); O to 1 Si", "WOI3*": "W to 5 Si and 2 W; I to 1 Si (×2); I to 2 Si; O to 1 Si and 1 W", "I*": "I to 1 Si"}, "along_the_path": {"before": {"eV_against_the_top_on_the_structures_mesh": -0.17, "parting_W1–I4_Å": 2.79, "bonded": "W to 2 Si and 1 W; I to 1 Si (×3); O to 1 Si"}, "top": {"eV_against_the_top_on_the_structures_mesh": 0.0, "parting_W1–I4_Å": 3.32, "bonded": "W to 2 Si and 1 W; I to 1 Si (×3); O to 1 Si"}, "after": {"eV_against_the_top_on_the_structures_mesh": -0.34, "parting_W1–I4_Å": 4.81, "bonded": "W to 3 Si and 1 W; I to 1 Si (×3); O to 1 Si"}}, "at_the_top": {"bonds_to_the_slab_Å": {"W1–Si(s)": [2.46, 2.77], "W1–W(s)": [2.84], "I3–Si(s)": [2.67], "I4–Si(s)": [2.6], "I5–Si(s)": [2.54], "O6–Si(s)": [1.7]}, "own_bonds_Å": {"W1–I2": 2.9, "W1–I3": 2.96, "W1–I4": 3.32, "W1–I5": 2.96, "W1–O6": 1.89}, "bader_charge_e": -1.56, "bader_charges_e": {"W1": 1.09, "I2": -0.4, "I3": -0.33, "I4": -0.31, "I5": -0.33, "O6": -1.28}, "work_function_eV": {"clean": 4.63, "with_it": 5.25}, "d_band_centre_of_the_bonded_atoms_when_clean_eV": -0.31, "largest_move_of_a_slab_atom_Å": 0.68, "wavenumbers_cm-1": "56i 30 38 40 47 61 77 82 91 99 113 120 123 137 146 198 555 614", "structure_Å": "W1 0.00 0.00 1.52; I2 0.00 0.22 4.42; I3 0.06 -2.83 2.39; I4 3.14 -0.49 2.47; I5 -2.77 -0.41 2.48; O6 0.51 1.81 1.70; W(s) -1.03 0.31 -1.10; Si(s) 1.37 -0.64 -0.42; Si(s) 0.37 2.33 0.09; Si(s) 0.40 -4.03 0.03; Si(s) 3.79 -1.16 0.05; Si(s) -2.89 -0.97 0.01"}}, "notes": ["No barrier was sought between the gas and its adsorbed state."], "doubts": ["Some of these results are doubtful; see the notes after them."], "notes_on_the_results": {"doubts": ["WOI4* moves distant atoms of the slab by up to 0.44 Å, so its energy may include a change of the face itself.", "WOI3* moves distant atoms of the slab by up to 0.57 Å, so its energy may include a change of the face itself.", "The top moves distant atoms of the slab by up to 0.43 Å, so its energy may include a change of the face itself."]}, "run_times": ["a search for a fragment's poses with the learned potential PET-MAD (90 atoms): 1,178 s on 16 vCPUs (Intel Xeon).", "a search for a step's saddles with the learned potential PET-MAD (90 atoms): 864 s on 16 vCPUs (AMD EPYC).", "rev-vdW-DF2 search for a saddle and its ends in our DFT code, with the learned potential PET-MAD choosing the steps (90 atoms): 699 s on 16 vCPUs (Intel Xeon).", "rev-vdW-DF2 relaxation of a slab in our DFT code (84 atoms): 26 s on 16 vCPUs (AMD EPYC).", "rev-vdW-DF2 single point on a slab in our DFT code, with a search for lower electronic states, 3 runs (84 to 90 atoms): 16 to 585 s each on 16 vCPUs (AMD EPYC, Intel Xeon).", "r²SCAN+rVV10 single point on a slab in our DFT code, with a search for lower electronic states, 2 runs (84 to 90 atoms): 82 to 116 s each on 16 vCPUs (AMD EPYC).", "optB88-vdW single point on a slab in our DFT code, with a search for lower electronic states, 2 runs (84 to 90 atoms): 29 to 99 s each on 16 vCPUs (AMD EPYC, Intel Xeon).", "RPBE single point on a slab in our DFT code, with a search for lower electronic states, 2 runs (84 to 90 atoms): 19 to 64 s each on 16 vCPUs (AMD EPYC, Intel Xeon).", "searches for saddles and their ends with a learned potential, and not DFT (90 atoms): 22 s on one shared H100.", "rev-vdW-DF2 force constants of an adsorbate by finite differences in our DFT code (90 atoms): 392 s on 16 vCPUs (AMD EPYC)."]}